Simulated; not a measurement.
{"reaction": "[NiCl₃(H₂O)₃]⁻ + Cl⁻ ⇌ [NiCl₄(H₂O)₂]²⁻ + H₂O", "what": "Binding of Cl⁻, to give Ni(II) with 4 × chloride, at a net charge of −2", "ligand": {"name": "chloride", "as_a_neutral_molecule": "HCl", "SMILES_without_its_movable_protons,_and_with_its_donors_numbered": "[Cl-:1]"}, "about": "An equilibrium in water at 25 °C and infinite dilution, of the sort that decides what wet etches, cleans and polishes dissolve and keep in solution. A complex here has one central atom, and is given in its lowest form found, with whatever number of bound waters that has. Ions and ligands are crossed to fill series, so many of these species would really precipitate, polymerise or react further, or form too slowly to be seen, and none of that is considered.", "series": ["Binding of Cl⁻, to give M(II) with 4 × chloride, at a net charge of −2", "Binding of L, with a charge of −1, to give Ni(II) with 4 × L, at a net charge of −2", "Binding of Cl⁻, to give Ni(II) with n × chloride, at a net charge of +2 − n"], "method": {"solvent": "There are two models of the water, both inside a continuum. The fuller one gives each solute 12 explicit outer waters, beyond any that are bound to its centre. The other has no outer waters. The continuum has no hydrogen bonds, and hydrates small or highly charged ions too weakly, so without outer waters a reaction that neutralises charge is often too favourable by many powers of ten.", "structures": "The learned potential OrbMol-v2, with a cheap continuum and corrections from DFT, searched the number of bound waters, the donors, the protons' places, the shape and the conformation. The lowest forms were then relaxed in B3LYP-D4 by PySCF, in C-PCM water with SMD's radii, with def2-SVP on H to F, def2-TZVP on heavier atoms (less the main groups' f functions), and diffuse functions on N, chalcogens and halogens. They were ranked by their free energy in ωB97M-V, the main method, less 8 kJ/mol for each bound water, which is our estimate of its gain from outer waters. The lowest was given outer waters, as were any close second and any likely form with one or two more bound waters, which may last only among outer ones. The lowest of those was then taken, by that method and the potential's vibrations, or by DFT's own where those were in doubt. It's used in every method. The model with no outer waters uses the form from which that cluster was begun, which needn't be its own lowest. Except under its clusters, a species is described below as it is with no outer waters.", "outer_waters": "The learned potential searched about 250 arrangements of the outer waters on that form, and B3LYP-D4 relaxed the whole of the likeliest cluster in which the solute keeps its protons and ligands. Its vibrations are from one-sided differences of DFT's forces, less the potential's estimate of their anharmonic error. A solute X has the chemical potential of X(H₂O)₁₂, less that of (H₂O)₁₂ at a twelfth of the liquid's concentration. One minimum so stands for the liquid's many arrangements. Bound waters may come off as it relaxes, which leaves more than 12 outer ones, and those further ones are subtracted at water's own chemical potential. The solute's conformation isn't searched again among the waters, so it may keep an inner hydrogen bond that they would really open. A free ligand, or an ion with only water's ligands, usually has the mean of two or three independent searches. Any CCSD(T) value with outer waters is ωB97M-V's, plus what CCSD(T) changes in the reaction without them, in which each proton is for this counted as H₃O⁺ less H₂O. There is none if a species has another form among the waters.", "free_energies": "All methods share the terms for nuclear motion: a rigid rotor with B3LYP-D4's unscaled harmonic vibrations, from differences of its forces, with Grimme's free-rotor entropy for modes under about 100 cm⁻¹. Small imaginary wavenumbers, which waters' nearly free turns often give, count as real. The terms include the spin's multiplicity and the symmetry number, which for a complex and its clusters is that of its donors on the nearest ideal polyhedron, halved if it's chiral and its ligand isn't. A linear complex has the whole molecule's, if that is larger. Other forms, conformers and orbital degeneracy aren't counted. Solutes are at 1 mol/L, and water is the pure liquid.", "stand_ins": "So it searched again, with a closed-shell element standing in for the centre, for the forms and outer waters of [NiCl₃(H₂O)₃]⁻, and for the forms and outer waters of [NiCl₄(H₂O)₂]²⁻. DFT relaxed both results with the real element, and the second was taken if it was clearly lower or a new form.", "energies": "Final energies are single points by PySCF, in the def2-TZVPD basis with density fitting, in SMD's continuum of water at 25 °C, with SMD18's radii for Br and I and at least 2 Å for each metal. Elements past Kr have def2's scalar-relativistic core potentials, and there is no other relativity, no spin–orbit coupling and no counterpoise correction. The second continuum is C-PCM, with 1.2 times the van der Waals radii (1.32 Å for H, and at least 2.4 Å for metals) and no surface tensions. The values in a vacuum are on the same structures. There most ions with two or more negative charges don't bind their last electrons, which only the basis holds in. Open shells are unrestricted. Several fillings of the centre's open shell were tried where its levels lie close. ", "water": "With outer waters, a water molecule's chemical potential is the step from (H₂O)₁₂ to (H₂O)₁₃, by the means of about 16 searches of each. Without them, it's that of one molecule in the continuum, at 55.34 mol/L.", "properties": "Charges, spins and Wiberg's bond orders are of ωB97M-V's orbitals in SMD, in intrinsic atomic orbitals that are built on the free atoms' Hartree–Fock orbitals. The frontier levels are that calculation's too, where the lowest empty one is often a diffuse state, and the dipole is about the centre of mass.", "tests": "Of 464 species that were searched again with twice the starts, 13 came out over 14 kJ/mol lower with outer waters, which is 2.5 powers of ten in a constant, and 13 as much higher. The largest fall was 25 kJ/mol. Of 925 searches of outer waters on ions that had several, 1 ended over 25 kJ/mol above their middle one, or the lower of two. Such a stray is left out, but wouldn't be noticed in a complex with a ligand, which nearly always has only one. In 189 reactions with no outer waters, ωB97M-V/def2-QZVPPD was 2.9 kJ/mol from the main method on average (4.2% of their free energies' mean size). In 189 reactions with no outer waters, ωB97M-V by Psi4 was 0.9 kJ/mol from the main method on average (1.3% of their free energies' mean size).", "runs": "The runs below include those on rival forms, whose warnings needn't apply to the forms that are used."}, "results": [{"model": "with 12 outer waters", "equation": "[NiCl₃(H₂O)₃]⁻ + Cl⁻ ⇌ [NiCl₄(H₂O)₂]²⁻ + H₂O", "known_error": "Against 553 binding constants that were measured, or follow from measured constants, ωB97M-V's values with 12 outer waters were 2.5 powers of ten off on average (50% of their mean size), with a mean error of +1.8. The other methods' average misses were: PBE0-D3(BJ) 3.3, r²SCAN-D4 2.9, CCSD(T) 2.5 (on 131). Between like-charged cases that differ only in the ion or the ligand, the 2741 changes were off by 67% of their measured mean size, and 92% of the 1754 of a power of ten or more had the right sign. Within one oxidation state, the 2708 changes were off by 67% of their measured mean size, and 92% of the 1736 of a power of ten or more had the right sign. The check of ωB97M-V, whose marks were 2 powers of ten, 50% and 85%, was missed. For the 270 with a ligand that we class, like this one, as binding by one donor, the mean error was +0.3, with a standard deviation of 1.9. For the 12 with this case's charges, the mean error was −0.8, with a standard deviation of 2.0. For the 43 with this ion, the mean error was +3.4, with a standard deviation of 2.5. For the 39 with this ligand, the mean error was −1.0, with a standard deviation of 2.0.", "scatter": "Independent searches of one solute's outer waters scatter by about 6 kJ/mol, which here is a standard deviation of about 1.5 in the value.", "log₁₀ K of binding": {"ωB97M-V": -2.3, "PBE0-D3(BJ)": -3.1, "r²SCAN-D4": -3.2}, "agreement": "The 3 methods agree in sign, and span 0.9, or 39% of ωB97M-V's value. They share the structures and the model of the water, whose errors aren't in that spread."}, {"model": "with no outer waters", "equation": "[NiCl₃(H₂O)₃]⁻ + Cl⁻ ⇌ [NiCl₄(H₂O)₂]²⁻ + H₂O", "known_error": "Against 553 binding constants that were measured, or follow from measured constants, ωB97M-V's values with no outer waters were 9.3 powers of ten off on average (185% of their mean size), with a mean error of +9.3. The other methods' average misses were: PBE0-D3(BJ) 10.0, r²SCAN-D4 10.1, LC-ωPBE-D3(BJ) 10.4, CCSD(T) 9.1 (on 188). Between like-charged cases that differ only in the ion or the ligand, the 2741 changes were off by 121% of their measured mean size, and 93% of the 1754 of a power of ten or more had the right sign. Within one oxidation state, the 2708 changes were off by 120% of their measured mean size, and 93% of the 1736 of a power of ten or more had the right sign. The check of ωB97M-V, whose marks were 2 powers of ten, 50% and 85%, was missed. For the 270 with a ligand that we class, like this one, as binding by one donor, the mean error was +6.9, with a standard deviation of 5.1. For the 12 with this case's charges, the mean error was +3.5, with a standard deviation of 5.4. For the 43 with this ion, the mean error was +9.3, with a standard deviation of 5.4. For the 39 with this ligand, the mean error was +8.3, with a standard deviation of 4.2.", "log₁₀ K of binding": {"ωB97M-V": -0.9, "PBE0-D3(BJ)": -0.6, "r²SCAN-D4": -0.7, "LC-ωPBE-D3(BJ)": -0.8}, "agreement": "The 4 methods agree in sign, and span 0.3. They share the structures and the model of the water, whose errors aren't in that spread.", "in_another_continuum": {"ωB97M-V in C-PCM": -1.6}}], "free_energy's_parts_kJ_per_mol": {"ωB97M-V energy in a vacuum": 230.3, "ωB97M-V SMD solvation": -221.3, "B3LYP-D4 nuclear motion, with spin and symmetry": -4.0, "total with no outer waters": 5.0, "ωB97M-V change to the model with outer waters": 8.3, "total with 12 outer waters": 13.3}, "species": [{"species": "[NiCl₃(H₂O)₃]⁻", "spin": "triplet", "spins_tried": ["triplet"], "ωB97M-V_⟨S²⟩": 2.004, "coordination_number": 6, "shape": "octahedral", "opposite_each_other": ["Cl and H₂O", "Cl and H₂O", "Cl and H₂O"], "bonds_to_the_centre": [{"donor": "Cl", "B3LYP-D4_lengths_Å": [2.409, 2.412, 2.413], "ωB97M-V_bond_orders": [0.26, 0.25, 0.25]}, {"donor": "H₂O", "B3LYP-D4_lengths_Å": [2.166, 2.166, 2.167], "ωB97M-V_bond_orders": [0.13, 0.13, 0.13]}], "ωB97M-V_charges_e": {"Ni": 1.28, "Cl, on average": -0.8, "H₂O, on average": 0.04}, "ωB97M-V_spin_on_the_centre": 1.75, "most_positive_proton": {"on": "O", "ωB97M-V_charge_e": 0.414, "B3LYP-D4_bond_length_Å": 0.973}, "ωB97M-V_levels_eV": {"highest filled": -9.232, "lowest empty": 0.69}, "ωB97M-V_dipole_D": 9.23, "ωB97M-V_SMD_solvation_energy_kJ_per_mol": -263.3, "B3LYP-D4_zero_point_energy_kJ_per_mol": 199.4, "symmetry_number": 3, "searched": {"relaxations by the learned potential": 704, "constitutions ranked by DFT": 22, "forms that DFT began to relax": 20}, "other_forms": [{"form": "[NiCl₃(H₂O)₂]⁻", "spin": "triplet", "shape": "square pyramidal", "donors": {"Cl": 3, "H₂O": 2}, "free_energy_above_it_with_no_outer_waters_kJ_per_mol": {"ωB97M-V": 6.4, "PBE0-D3(BJ)": 3.2, "r²SCAN-D4": 8.0, "LC-ωPBE-D3(BJ)": 0.6}}, {"form": "[NiCl₃(H₂O)]⁻", "spin": "triplet", "shape": "tetrahedral", "donors": {"Cl": 3, "H₂O": 1}, "free_energy_above_it_with_no_outer_waters_kJ_per_mol": {"ωB97M-V": 10.5, "PBE0-D3(BJ)": 1.2, "r²SCAN-D4": 14.2, "LC-ωPBE-D3(BJ)": -1.7}}], "its_clusters_with_outer_waters": [{"hydrogen_bonds_given_to_the_outer_waters": 6, "hydrogen_bonds_taken_from_them": 9, "ωB97M-V_charge_on_them_e": -0.11, "B3LYP-D4_bonds_to_the_centre_Å": {"Cl": [2.443, 2.455, 2.515], "H₂O": [2.118, 2.123, 2.139]}, "ωB97M-V_chemical_potential_less_that_with_no_outer_waters_kJ_per_mol": -17.9}]}, {"species": "Cl⁻", "spin": "singlet", "ωB97M-V_most_negative_donor's_charge_e": -1.0, "ωB97M-V_levels_eV": {"highest filled": -8.9, "lowest empty": 2.17}, "ωB97M-V_dipole_D": 0.0, "ωB97M-V_SMD_solvation_energy_kJ_per_mol": -269.7, "B3LYP-D4_zero_point_energy_kJ_per_mol": 0.0, "symmetry_number": 1, "its_clusters_with_outer_waters": [{"hydrogen_bonds_given_to_the_outer_waters": 0, "hydrogen_bonds_taken_from_them": 4, "ωB97M-V_charge_on_them_e": -0.25, "ωB97M-V_chemical_potential_less_that_with_no_outer_waters_kJ_per_mol": -32.2}, {"hydrogen_bonds_given_to_the_outer_waters": 0, "hydrogen_bonds_taken_from_them": 4, "ωB97M-V_charge_on_them_e": -0.27, "ωB97M-V_chemical_potential_less_that_with_no_outer_waters_kJ_per_mol": -30.5}, {"hydrogen_bonds_given_to_the_outer_waters": 0, "hydrogen_bonds_taken_from_them": 4, "ωB97M-V_charge_on_them_e": -0.26, "ωB97M-V_chemical_potential_less_that_with_no_outer_waters_kJ_per_mol": -31.9}]}, {"species": "[NiCl₄(H₂O)₂]²⁻", "spin": "triplet", "spins_tried": ["triplet", "singlet"], "ωB97M-V_⟨S²⟩": 2.004, "coordination_number": 6, "shape": "octahedral", "opposite_each_other": ["Cl and Cl", "Cl and H₂O", "Cl and H₂O"], "bonds_to_the_centre": [{"donor": "Cl", "B3LYP-D4_lengths_Å": [2.407, 2.408, 2.502, 2.505], "ωB97M-V_bond_orders": [0.26, 0.26, 0.21, 0.2]}, {"donor": "H₂O", "B3LYP-D4_lengths_Å": [2.203, 2.205], "ωB97M-V_bond_orders": [0.12, 0.12]}], "ωB97M-V_charges_e": {"Ni": 1.26, "Cl, on average": -0.82, "H₂O, on average": 0.0}, "ωB97M-V_spin_on_the_centre": 1.75, "most_positive_proton": {"on": "O", "ωB97M-V_charge_e": 0.407, "B3LYP-D4_bond_length_Å": 0.973}, "ωB97M-V_levels_eV": {"highest filled": -8.854, "lowest empty": 0.78}, "ωB97M-V_dipole_D": 6.26, "ωB97M-V_SMD_solvation_energy_kJ_per_mol": -723.5, "B3LYP-D4_zero_point_energy_kJ_per_mol": 137.3, "symmetry_number": 2, "searched": {"relaxations by the learned potential": 1408, "constitutions ranked by DFT": 29, "forms that DFT began to relax": 35}, "other_forms": [{"form": "[NiCl₄]²⁻", "spin": "triplet", "shape": "tetrahedral", "donors": {"Cl": 4}, "free_energy_above_it_with_no_outer_waters_kJ_per_mol": {"ωB97M-V": -18.3, "PBE0-D3(BJ)": -27.9, "r²SCAN-D4": -16.3, "LC-ωPBE-D3(BJ)": -32.3}}, {"form": "[NiCl₄(H₂O)]²⁻", "spin": "triplet", "shape": "square pyramidal", "donors": {"Cl": 4, "H₂O": 1}, "free_energy_above_it_with_no_outer_waters_kJ_per_mol": {"ωB97M-V": -5.0, "PBE0-D3(BJ)": -9.1, "r²SCAN-D4": -2.3, "LC-ωPBE-D3(BJ)": -10.9}}], "B3LYP-D4_harmonic_wavenumbers_cm⁻¹": "63 77 94 104 110 119 126 129 140 160 163 210 222 245 253 263 291 545 547 608 619 1584 1590 3601 3602 3745 3748", "B3LYP-D4_atoms_Å": "Ni 0.000 0.000 0.000; Cl 0.650 2.109 0.963; Cl 2.141 -0.921 -0.600; Cl -0.189 -1.219 2.181; Cl -0.523 0.920 -2.268; O -0.862 -1.776 -0.983; O -2.049 0.540 0.600; H -0.970 -1.307 -1.835; H -1.900 1.474 0.833; H -0.049 -2.299 -1.099; H -1.974 0.064 1.452", "forms_compared_with_outer_waters": {"about": "Each is from its own search, and as DFT left it. Their free energies are by ωB97M-V and the learned potential's vibrations, and are unsure by about 10 kJ/mol. ", "forms": [{"form": "[NiCl₄(H₂O)₂]²⁻", "spin": "triplet", "shape": "octahedral", "donors": {"Cl": 4, "H₂O": 2}, "free_energy_kJ_per_mol": 0}, {"form": "[NiCl₄]²⁻", "spin": "triplet", "shape": "tetrahedral", "donors": {"Cl": 4}, "free_energy_kJ_per_mol": 19}]}, "its_clusters_with_outer_waters": [{"hydrogen_bonds_given_to_the_outer_waters": 4, "hydrogen_bonds_taken_from_them": 13, "ωB97M-V_charge_on_them_e": -0.43, "B3LYP-D4_bonds_to_the_centre_Å": {"Cl": [2.44, 2.475, 2.487, 2.535], "H₂O": [2.071, 2.179]}, "ωB97M-V_chemical_potential_less_that_with_no_outer_waters_kJ_per_mol": -50.2}], "the_first_cluster's_B3LYP-D4_atoms_Å": "Ni 0.000 0.000 0.000; Cl 1.812 1.384 0.870; Cl 1.478 -1.501 -1.300; Cl 0.080 -1.518 1.968; Cl -0.429 1.497 -2.001; O -1.685 -1.172 -0.733; O -1.417 1.131 1.001; H -1.609 -1.218 -1.715; H -1.440 2.120 0.957; H -1.547 -2.104 -0.451; H -1.538 0.902 1.945; O -0.944 -1.301 -3.426; H -0.865 -0.327 -3.418; H -0.091 -1.585 -3.037; O -1.763 3.814 0.865; H -2.279 3.723 0.041; H -0.864 4.135 0.607; O 0.341 2.057 3.718; H -0.475 1.521 3.746; H 0.749 1.825 2.860; O 3.554 2.406 -1.650; H 3.108 2.094 -0.835; H 3.271 1.748 -2.327; O -3.292 2.603 -1.253; H -2.440 2.256 -1.601; H -3.753 2.959 -2.027; O -0.655 -3.723 -0.089; H 0.067 -3.475 -0.696; H -0.395 -3.267 0.742; O 1.447 4.130 -2.284; H 0.781 3.415 -2.324; H 2.282 3.632 -2.112; O -4.163 0.080 -0.235; H -3.326 -0.412 -0.385; H -3.962 0.982 -0.564; O -4.443 0.031 2.502; H -4.994 0.791 2.745; H -4.348 0.089 1.516; O -1.937 0.241 3.622; H -2.862 0.135 3.286; H -1.447 -0.546 3.303; O 0.869 4.424 0.425; H 1.176 3.522 0.657; H 1.066 4.477 -0.540; O 2.390 0.615 -3.450; H 2.237 -0.132 -2.830; H 1.539 1.087 -3.409"}], "run_times": ["a search by a learned potential (OrbMol-v2, with a cheap continuum), with single points by B3LYP-D4 in C-PCM water in PySCF, 4 runs (3 to 13 atoms): 18 to 149 s each on 8 vCPUs (AMD EPYC).", "relaxation of the likeliest forms by B3LYP-D4 in C-PCM water, in PySCF, 11 runs (8 to 13 atoms): 76 to 765 s each on 8 vCPUs (AMD EPYC, Intel Xeon).", "a search by a learned potential (OrbMol-v2, with a cheap continuum), with single points and forces by B3LYP-D4 in C-PCM water in PySCF, 3 runs (11 to 13 atoms): 135 to 175 s each on 8 vCPUs (AMD EPYC, Intel Xeon).", "a search by a learned potential (OrbMol-v2, with a cheap continuum and a closed-shell stand-in for the centre), with single points by B3LYP-D4 in C-PCM water in PySCF, 3 runs (10 to 11 atoms): 95 to 201 s each on 8 vCPUs (AMD EPYC, Intel Xeon).", "a search by a learned potential (OrbMol-v2, with a cheap continuum and a closed-shell stand-in for the centre), with single points and forces by B3LYP-D4 in C-PCM water in PySCF, 3 runs (11 to 13 atoms): 180 to 194 s each on 8 vCPUs (AMD EPYC, Intel Xeon).", "relaxation of the likeliest forms by B3LYP-D4 in C-PCM water, in PySCF (3 atoms): 17 s on 4 vCPUs (AMD EPYC).", "vibrations by B3LYP-D4 in C-PCM water, in PySCF, 3 runs (3 to 7 atoms): 5 to 165 s each on 4 vCPUs (AMD EPYC, Intel Xeon).", "def2-TZVPD single points in PySCF, in four functionals in SMD water, and in ωB97M-V also in C-PCM and a vacuum, 19 runs (1 to 13 atoms): 9 to 586 s each on 4 vCPUs (AMD EPYC, Intel Xeon).", "vibrations by B3LYP-D4 in C-PCM water, in PySCF, 4 runs (8 to 13 atoms): 123 to 263 s each on 16 vCPUs (AMD EPYC, Intel Xeon).", "a search of outer waters by a learned potential (OrbMol-v2, with a cheap continuum), 6 runs (37 to 49 atoms): 419 to 864 s each on 32 vCPUs (AMD EPYC).", "relaxation with outer waters by B3LYP-D4 in C-PCM water, in PySCF, 9 runs (37 to 49 atoms): 310 to 1,988 s each on 16 vCPUs (AMD EPYC, Intel Xeon).", "a search of outer waters by a learned potential (OrbMol-v2, with a cheap continuum), with a closed-shell stand-in for the centre, 3 runs (41 to 49 atoms): 561 to 675 s each on 32 vCPUs (AMD EPYC, Intel Xeon).", "vibrations with outer waters by B3LYP-D4 in C-PCM water, in PySCF, 9 runs (37 to 49 atoms): 642 to 2,047 s each on 32 vCPUs (AMD EPYC).", "def2-TZVPD single points in PySCF, in three functionals in SMD water, 3 runs (41 to 49 atoms): 887 to 1,669 s each on 16 vCPUs (AMD EPYC, Intel Xeon).", "single point by B3LYP-D4 in C-PCM water, in PySCF (1 atoms): 11 s on 4 vCPUs (AMD EPYC).", "def2-TZVPD single points in PySCF, in three functionals in SMD water, 3 runs (37 atoms): 535 to 639 s each on 8 vCPUs (AMD EPYC, Intel Xeon)."]}